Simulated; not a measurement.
{"material": "amorphous SiO₂/largely crystalline HfO₂ with an oxide layer of 75% Nb and 25% Y", "family": "dipole layers between amorphous silica and largely crystalline hafnia", "design": {"dopant": "Y", "codopant": "Nb", "share": 75}, "added_cations_1e14_per_cm2": {"Nb": 5.44, "Y": 1.81}, "method": "Learned potentials made this structure. NEP89 quenched the two films, and PET-MAD relaxed them, and then, with every mass set to 25 u, melted the middle of the stack at 5000 K, held it at 3200 K for 4.5 ps, cooled it to 1400 K in 9 ps and then to 100 K, and relaxed it. r²SCAN at 500 eV (PAW, Γ point, dipole correction) then relaxed it for up to 12 steps, towards 0.12 eV/Å. Atoms tagged 0 stayed where the potentials put them, and those tagged 2 moved as one body. The undoped stacks' and crystalline oxides' values were calculated beforehand in the DFT code, with the same PAW files. A threshold shift is the vacuum step of a blank, which is the same stack with a layer of HfO₂, less this stack's.", "check_against_measurements": "This method missed its check: for six elements, differences between mean shifts were 0.32 V off, where 0.25 was allowed and predicting no change gives 0.44. That supports a large change's direction, and not its size. The other quantities are unchecked. No measured shift was compared for Nb. Measured with Y alone, in other stacks: −0.14 V for 0.1 nm of its oxide, and −0.22 V for 0.7 nm (Zheng et al., IEEE Transactions on Electron Devices, 2022).", "limits": "There is no silicon channel, gate metal or fixed charge, and the layer was put at the interface by hand. The potentials have no explicit long-range electrostatics. PET-MAD's energies favour large dipoles more than r²SCAN's do, so it probably exaggerates differences between layers. The slab's free faces can set its gap. The melt's height is fixed by an assumed volume for each oxide, which the added thickness mostly repeats.", "note": "This is one small glass. Its step scatters from glass to glass by 0.6 to 1.2 V, depending on the layer, so only the mean of many is a prediction. A state's shares are as the DFT code divides it among the atoms, and another division would give other shares.", "zero_of_the_shifts": "The blank only adds HfO₂ to HfO₂, which should shift nothing, yet its vacuum step lies 0.26 ± 0.05 V from that of the stack with no layer, for an unknown cause. So the zero of these shifts is unsure by about that much, and those from the blank were mostly more negative than the measured ones. This layer's mean shift is negative from the blank and positive from the stack with no layer, so the calculation doesn't show which way it moves a threshold.", "threshold_shift_of_all_cells_V": {"mean": -0.268, "standard_error": 0.062, "cells": 126, "mean_from_the_stack_with_no_layer": 0.007}, "r2SCAN": {"vacuum_step_hafnia_less_silica_eV": -1.887, "slab_gap_eV": 3.649, "highest_filled_state_shares": {"O": 0.95, "Si": 0.01, "Hf": 0.01, "Nb": 0.02, "Y": 0.0}, "lowest_empty_state_shares": {"O": 0.3, "Si": 0.0, "Hf": 0.07, "Nb": 0.63, "Y": 0.0}, "threshold_shift_V": 0.192, "largest_force_left_eV_per_angstrom": 0.311, "dopants": {"Nb": {"effective_coordination_number": 4.27, "oxygen_bond_angstrom": 1.909, "share_of_its_oxygens_on_Si": 0.12, "share_of_its_oxygens_on_Hf": 0.62}, "Y": {"effective_coordination_number": 4.56, "oxygen_bond_angstrom": 2.211, "share_of_its_oxygens_on_Si": 0.64, "share_of_its_oxygens_on_Hf": 0.09}}, "Si_O_Si_bridges": 44, "oxygens_on_one_Si": 8, "O_O_bonds": 0}, "structure_from_the_learned_potentials": {"cell_angstrom": [10.5, 10.5, 30.0], "elements": "O O O O O Si Si O O O O O O O Si O O Si O O O Si Si Si Si O O Si O O O Si O Si O O O O O O O Si O O O Si O Si O O Si Si O O Si O Si O O Si Si O O O Si O Si O O Si O Si O O O O Hf Hf O Hf Hf O O O O O O O O Hf O O Hf Hf O Hf O Hf Hf O O O Hf O Hf Hf O Hf O Hf O O O O Hf O Hf Hf O Hf O Hf O Hf O O O O O O O O O O O O O O O Hf Hf Hf O O O Nb Nb O O O Nb Y O O O Nb O O O Y O O Nb Nb O O O O O O", "tags": "00010000110000011110000101110100111110010010011010111110110100111001111021121221221111122221212221111121122211212212122211121112221211222121211211111111111111111111111111", "positions_angstrom": [[8.595, 2.858, 5.403], [7.49, 2.323, 7.714], [4.572, 2.184, 7.998], [1.336, 5.397, 14.711], [8.938, 7.068, 8.655], [7.246, 3.088, 6.304], [4.482, 1.883, 6.409], [7.182, 4.684, 6.587], [8.337, 3.057, 11.741], [4.275, 0.199, 9.872], [0.291, 10.341, 8.068], [3.583, 8.041, 5.951], [9.866, 8.601, 6.362], [5.073, 6.066, 6.516], [10.054, 2.414, 6.006], [10.32, 4.771, 11.728], [2.217, 6.117, 12.05], [4.788, 1.72, 9.602], [3.907, 2.507, 10.738], [5.875, 2.416, 5.724], [7.478, 7.368, 6.553], [3.532, 6.531, 6.555], [8.811, 2.454, 8.636], [1.601, 6.779, 15.484], [6.568, 6.095, 7.09], [9.003, 3.829, 9.443], [1.961, 9.356, 10.719], [4.351, 2.713, 12.316], [2.935, 6.519, 8.076], [3.503, 4.992, 10.07], [10.207, 0.818, 5.668], [3.209, 9.513, 6.539], [3.699, 4.196, 12.704], [0.513, 9.012, 11.464], [0.172, 9.602, 12.952], [4.168, 1.461, 13.267], [9.0, 1.155, 9.549], [2.65, 5.409, 5.742], [6.499, 6.269, 8.711], [6.34, 1.911, 10.112], [4.184, 0.282, 6.164], [2.167, 3.931, 6.283], [1.017, 5.803, 9.734], [8.343, 9.506, 8.18], [10.048, 2.59, 7.616], [7.664, 6.75, 9.729], [5.915, 3.169, 12.334], [9.527, 10.202, 9.078], [8.086, 5.682, 10.856], [0.786, 3.398, 5.579], [3.593, 5.403, 11.615], [10.192, 9.076, 14.437], [9.873, 9.479, 10.437], [4.204, 8.106, 10.216], [0.769, 6.016, 11.327], [2.064, 4.099, 7.917], [3.329, 9.391, 9.753], [0.794, 8.0, 14.866], [1.741, 9.798, 5.944], [8.948, 4.315, 10.977], [8.673, 8.107, 7.386], [3.147, 9.31, 8.141], [0.137, 7.441, 11.628], [5.273, 8.879, 12.528], [5.364, 7.871, 11.331], [3.262, 2.797, 5.878], [2.335, 5.307, 8.988], [6.846, 7.841, 10.634], [7.132, 0.797, 12.435], [6.99, 2.157, 11.639], [4.887, 6.354, 11.999], [0.245, 10.005, 6.478], [4.042, 2.758, 24.53], [2.135, 9.401, 17.387], [5.184, 6.218, 20.964], [1.6, 2.758, 24.591], [9.088, 0.973, 20.33], [2.749, 4.507, 24.165], [9.25, 8.007, 22.576], [8.668, 0.477, 16.802], [0.161, 6.256, 23.066], [9.29, 9.762, 24.526], [5.698, 7.963, 19.255], [5.915, 7.74, 14.971], [2.648, 4.734, 18.707], [5.107, 9.792, 20.911], [1.9, 1.053, 19.27], [9.29, 2.761, 24.529], [6.848, 2.759, 24.583], [2.748, 1.007, 24.164], [6.529, 1.01, 22.765], [10.382, 6.268, 20.932], [7.995, 4.509, 24.158], [3.761, 4.619, 20.567], [1.6, 9.755, 24.589], [0.163, 2.759, 23.06], [9.252, 1.015, 22.573], [1.41, 2.994, 18.858], [3.634, 1.035, 20.479], [3.186, 2.558, 17.721], [3.188, 7.289, 15.269], [0.152, 8.075, 19.06], [2.749, 8.006, 24.166], [7.622, 1.122, 18.685], [1.293, 6.317, 19.167], [5.411, 6.259, 23.056], [6.525, 4.51, 22.766], [7.996, 8.008, 24.158], [7.393, 6.639, 17.086], [6.364, 2.708, 19.275], [4.002, 1.01, 22.579], [8.262, 2.364, 16.206], [6.849, 6.26, 24.582], [4.042, 9.762, 24.536], [9.201, 8.068, 20.507], [4.0, 8.013, 22.579], [4.038, 7.962, 20.54], [7.998, 1.01, 24.156], [1.277, 1.008, 22.775], [0.164, 9.757, 23.06], [4.976, 9.238, 17.205], [9.11, 4.502, 20.326], [2.671, 2.913, 20.608], [5.411, 2.759, 23.057], [0.706, 2.893, 16.962], [7.904, 2.787, 20.612], [5.154, 2.732, 20.951], [1.275, 4.51, 22.779], [1.602, 6.256, 24.597], [4.045, 6.259, 24.533], [10.382, 9.849, 20.933], [6.85, 9.76, 24.584], [7.81, 9.202, 17.652], [10.06, 0.363, 18.51], [9.247, 4.515, 22.574], [3.998, 4.513, 22.576], [9.29, 6.258, 24.538], [5.079, 1.028, 19.046], [1.277, 8.003, 22.777], [6.317, 9.883, 19.009], [5.411, 9.76, 23.06], [6.448, 6.168, 18.807], [7.87, 9.648, 20.376], [6.527, 8.01, 22.767], [4.732, 6.251, 17.236], [7.397, 8.23, 15.884], [0.365, 3.85, 15.379], [10.004, 10.252, 15.528], [5.865, 3.173, 17.191], [7.998, 6.404, 20.108], [1.246, 9.789, 18.909], [4.862, 5.826, 14.44], [0.076, 4.666, 18.97], [10.396, 2.653, 20.568], [6.594, 4.704, 15.087], [3.743, 7.916, 17.079], [3.042, 7.566, 18.813], [2.578, 6.277, 20.795], [8.784, 8.18, 14.59], [5.732, 0.004, 13.746], [0.128, 2.75, 14.098], [3.723, 4.346, 15.547], [4.128, 4.021, 17.272], [7.663, 4.113, 16.429], [7.748, 4.324, 18.537], [1.485, 6.603, 17.076], [2.63, 9.576, 20.358], [9.285, 4.856, 15.853], [7.187, 10.198, 15.512], [5.206, 4.515, 19.11]]}, "structure_after_r2SCAN": {"cell_angstrom": [10.5, 10.5, 30.0], "elements": "O O O O O Si Si O O O O O O O Si O O Si O O O Si Si Si Si O O Si O O O Si O Si O O O O O O O Si O O O Si O Si O O Si Si O O Si O Si O O Si Si O O O Si O Si O O Si O Si O O O O Hf Hf O Hf Hf O O O O O O O O Hf O O Hf Hf O Hf O Hf Hf O O O Hf O Hf Hf O Hf O Hf O O O O Hf O Hf Hf O Hf O Hf O Hf O O O O O O O O O O O O O O O Hf Hf Hf O O O Nb Nb O O O Nb Y O O O Nb O O O Y O O Nb Nb O O O O O O", "tags": "00010000110000011110000101110100111110010010011010111110110100111001111021121221221111122221212221111121122211212212122211121112221211222121211211111111111111111111111111", "positions_angstrom": [[8.595, 2.858, 5.403], [7.49, 2.323, 7.714], [4.572, 2.184, 7.998], [1.955, 4.805, 14.545], [8.938, 7.068, 8.655], [7.246, 3.088, 6.304], [4.482, 1.883, 6.409], [7.182, 4.684, 6.587], [8.332, 3.102, 11.791], [4.391, 0.177, 9.836], [0.291, 10.341, 8.068], [3.583, 8.041, 5.951], [9.866, 8.601, 6.362], [5.073, 6.066, 6.516], [10.054, 2.414, 6.006], [10.328, 4.777, 11.749], [2.224, 6.158, 11.998], [4.822, 1.718, 9.58], [3.907, 2.462, 10.714], [5.875, 2.416, 5.724], [7.478, 7.368, 6.553], [3.532, 6.531, 6.555], [8.811, 2.454, 8.636], [2.252, 6.282, 15.087], [6.568, 6.095, 7.09], [9.003, 3.816, 9.464], [2.047, 9.317, 10.616], [4.327, 2.682, 12.279], [2.935, 6.519, 8.076], [3.5, 4.977, 10.054], [10.207, 0.818, 5.668], [3.209, 9.513, 6.539], [3.703, 4.184, 12.609], [0.632, 8.973, 11.362], [0.588, 9.441, 12.907], [4.277, 1.448, 13.262], [8.976, 1.15, 9.542], [2.65, 5.409, 5.742], [6.499, 6.269, 8.711], [6.354, 1.988, 10.136], [4.184, 0.282, 6.164], [2.167, 3.931, 6.283], [0.992, 5.744, 9.709], [8.343, 9.506, 8.18], [10.048, 2.59, 7.616], [7.672, 6.752, 9.725], [5.897, 3.268, 12.327], [9.527, 10.202, 9.078], [8.069, 5.671, 10.861], [0.786, 3.398, 5.579], [3.597, 5.436, 11.582], [10.811, 8.67, 14.318], [9.939, 9.555, 10.463], [4.3, 8.119, 10.195], [0.77, 6.006, 11.289], [2.064, 4.099, 7.917], [3.422, 9.388, 9.717], [1.399, 7.484, 14.46], [1.741, 9.798, 5.944], [8.963, 4.324, 10.986], [8.673, 8.107, 7.386], [3.147, 9.31, 8.141], [0.114, 7.433, 11.467], [5.323, 8.891, 12.551], [5.428, 7.896, 11.337], [3.262, 2.797, 5.878], [2.335, 5.307, 8.988], [6.91, 7.868, 10.641], [7.102, 0.877, 12.484], [6.992, 2.21, 11.658], [4.959, 6.325, 11.873], [0.245, 10.005, 6.478], [4.9, 2.462, 24.162], [2.958, 9.166, 16.917], [6.04, 5.954, 20.546], [2.458, 2.461, 24.223], [10.0, 0.684, 19.982], [3.608, 4.211, 23.797], [10.108, 7.71, 22.208], [9.336, 0.117, 16.478], [1.019, 5.96, 22.698], [10.149, 9.466, 24.159], [6.342, 7.744, 18.727], [6.753, 7.086, 14.313], [3.452, 4.419, 18.352], [5.96, 9.461, 20.595], [2.726, 0.731, 18.919], [10.148, 2.465, 24.161], [7.707, 2.463, 24.216], [3.607, 0.71, 23.796], [7.388, 0.713, 22.398], [11.225, 5.976, 20.554], [8.854, 4.212, 23.79], [4.586, 4.303, 20.198], [2.458, 9.459, 24.222], [1.021, 2.462, 22.693], [10.11, 0.719, 22.205], [2.234, 2.667, 18.495], [4.466, 0.734, 20.108], [4.046, 2.227, 17.422], [3.846, 6.724, 14.806], [0.98, 7.772, 18.675], [3.607, 7.709, 23.799], [8.491, 0.821, 18.399], [2.111, 6.005, 18.806], [6.269, 5.963, 22.688], [7.383, 4.213, 22.399], [8.854, 7.712, 23.791], [7.966, 6.321, 16.731], [7.221, 2.404, 18.943], [4.86, 0.713, 22.211], [9.295, 2.141, 15.964], [7.707, 5.963, 24.214], [4.9, 9.465, 24.168], [10.082, 7.776, 20.152], [4.859, 7.717, 22.212], [4.799, 7.678, 20.143], [8.857, 0.713, 23.788], [2.136, 0.712, 22.407], [1.023, 9.46, 22.692], [5.723, 8.599, 16.207], [9.93, 4.215, 19.949], [3.513, 2.6, 20.261], [6.27, 2.462, 22.69], [1.531, 2.408, 16.646], [8.761, 2.504, 20.279], [6.002, 2.429, 20.589], [2.134, 4.213, 22.411], [2.46, 5.96, 24.229], [4.903, 5.963, 24.165], [11.251, 9.534, 20.589], [7.708, 9.463, 24.216], [8.448, 8.904, 17.353], [10.888, 0.007, 18.189], [10.105, 4.218, 22.206], [4.856, 4.216, 22.209], [10.149, 5.962, 24.17], [5.941, 0.677, 18.698], [2.136, 7.707, 22.41], [7.233, 9.577, 18.855], [6.269, 9.463, 22.693], [7.209, 5.903, 18.531], [8.738, 9.362, 20.14], [7.385, 7.714, 22.4], [5.358, 5.837, 16.92], [7.81, 7.928, 15.517], [0.881, 3.305, 15.122], [10.796, 9.781, 15.481], [6.725, 2.808, 16.861], [8.82, 6.177, 19.732], [2.11, 9.46, 18.474], [5.713, 5.213, 13.848], [0.882, 4.346, 18.588], [11.254, 2.366, 20.224], [7.46, 4.234, 14.681], [4.374, 7.416, 16.576], [3.723, 7.355, 18.434], [3.424, 5.977, 20.428], [9.389, 7.859, 14.485], [5.835, -0.04, 13.837], [0.67, 2.306, 13.751], [4.628, 3.876, 15.163], [4.972, 3.683, 16.911], [8.458, 3.843, 16.12], [8.538, 4.068, 18.252], [2.295, 6.33, 16.707], [3.491, 9.308, 19.998], [10.038, 4.666, 15.63], [7.818, 9.961, 15.189], [6.03, 4.19, 18.755]]}, "run_times": ["melt and quench of 2 cells with the learned potential PET-MAD, 64 runs (170 atoms): 3,307 to 7,091 s each on 4 vCPUs (AMD EPYC, Intel Xeon).", "r²SCAN relaxation, 127 runs (170 atoms): 112 to 1,051 s each on 16 vCPUs (AMD EPYC, Intel Xeon).", "HSE06 single point, 4 runs (170 atoms): 429 to 949 s each on 16 vCPUs (AMD EPYC, Intel Xeon)."]}